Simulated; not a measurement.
{"formula": "Mn2TiAl", "space_group": "Fm-3m", "property": "magnetic moments under pressure", "method": {"name": "r²SCAN, from cells of slightly less and more volume with the shape and atoms relaxed, at 0 K", "program": "dft", "known_error": "In our tests of r²SCAN on three strongly magnetic metals, the net moment's fall with pressure was within 12% of the measured one in two of them, but three times too small in YFe₂, and in 29 crystals whose d ln m/d ln V was 1 or more, another meta-GGA found no magnetic order in half, and typically differed by a factor of two in the rest."}, "notes": ["The remaining notes are on the crystal's structure and ground state.", "r²SCAN can give a metal moments that are too large, or that the real one lacks, and can choose the wrong order."], "structure": {"cell": {"a": 5.985}, "sites": [["Mn", "8c", 0.25, 0.25, 0.25], ["Ti", "4a", 0, 0, 0], ["Al", "4b", 0.5, 0.5, 0.5]], "relaxed_in": "r²SCAN", "starting_structure": "a calculated one from the Open Quantum Materials Database"}, "values": {"log_moment_slope_with_log_volume": null, "hydrostatic_bulk_modulus_GPa": null}, "ground_state": {"method": "r²SCAN", "program": "dft", "energy_above_hull_meV_per_atom": 0, "magnetic_order": "ferrimagnetic"}, "notes_on_the_results": {"notes": ["Under pressure the energy jumps in a strained cell, as it does where the electrons end in another state, so the numbers that follow may be far off, and don't count as results. With 2% less and more volume (steps of 0.02 in ln V), and the shape and atoms relaxed, in the same magnetic order, the pressure changes by +2.19 and +0.22 GPa, which is a bulk modulus of 49.4 GPa. The integral of the spin density's size, which is 1.61 μB per atom, changes by −4.86% when squeezed and by +10.13% when stretched. Those make no single slope, as where the spin state changes. The squeezed side alone gives a d ln m/d ln V of 2.43 and the stretched side 5.07, and neither counts as a result."]}, "run_times": {"this_property": ["r²SCAN relaxation in a fixed cell, 3 runs (4 atoms, 16×16×16 k-mesh, spin-polarised, 1 step): 9 to 12 s each on 16 vCPUs (AMD EPYC), summing to 31 s."]}}